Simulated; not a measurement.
{"formula": "MnFePd3", "space_group": "C2/m", "property": "orbital make-up of the electronic states", "method": {"name": "r²SCAN, with Löwdin's projections of the states", "program": "our DFT code", "known_error": "In our tests on 61 crystals, our DFT code and VASP agreed within 0.05 eV on a centre and 1 point on a share nine times in ten, but another choice of orbitals often changes a share by 10 to 60% of itself, and typically moves a centre by 0.1 eV, or by 0.3 for an early metal's d and 0.7 for a metal's p."}, "notes": ["Our DFT code projects the states on free atoms' orbitals, made orthogonal by Löwdin's method, and our own script averages over energy, so counts and shares are approximate.", "A shell's centre is the mean energy of the middle 80% of its filled states, over all its element's atoms, and its marks are the means around their 10% and 90% points. Its count includes its share of the bonds, so a formally empty shell has one too.", "Energies are from the Fermi level, and states are counted down to −12 eV. A shell may have gaps between its marks, so its centre is a mean and needn't be a level. Weight in a distant band can pull a mark far out, and the centre too.", "Densities of states are of both spins, and are converged to about 5%, except beside narrow peaks and in dips. Those at the Fermi level are averaged over about 0.1 eV, so beside a steep edge they take in its tail.", "The rest of the states lies in shells that aren't named, such as most elements' outer s, or in no orbital, as between the atoms. Most metals' empty p shells aren't projected on, so their neighbours' counts and shares take in part of that weight.", "The remaining notes are on the crystal's structure and ground state.", "r²SCAN puts the magnetic metals Cr, Fe and Co too low in energy beside many of their compounds, so one that has been made can seem unstable, most of all where that element is among its competing phases.", "r²SCAN can give a metal moments that are too large, or that the real one lacks, and can choose the wrong order."], "values": {"filled_shells": {"Mn 3d": {"electrons_per_atom": 5.4, "centre_eV": -3.47, "lower_mark_eV": -5.1, "upper_mark_eV": -1.6}, "Fe 3d": {"electrons_per_atom": 6.4, "centre_eV": -3.66, "lower_mark_eV": -5.4, "upper_mark_eV": -1.0}, "Pd 4d": {"electrons_per_atom": 9.4, "centre_eV": -3.21, "lower_mark_eV": -5.2, "upper_mark_eV": -1.4}}, "states_at_the_fermi_level_per_eV_per_atom": 0.48, "mean_states_per_eV_per_atom_in_ranges_from_the_fermi_level": {"−1.5 to 0 eV": 0.77, "−0.3 to 0 eV": 0.4, "0 to 0.3 eV": 0.5, "0 to 1.5 eV": 0.78}, "shares_at_the_fermi_level_percent": {"Fe 3d": 32, "Pd 4d": 27, "Mn 3d": 9, "the rest": 32}, "states_at_the_fermi_level_per_eV_per_atom_of_its_element": {"Mn 3d": 0.21, "Fe 3d": 0.75, "Pd 4d": 0.22}}, "structure": {"cell": {"a": 13.528, "b": 3.958, "c": 5.426, "beta": 97.02}, "sites": [["Mn", "4i", 0.1991, 0, 0.3438], ["Fe", "4i", 0.4084, 0, 0.9694], ["Pd", "4i", 0.0035, 0, 0.2471], ["Pd", "4i", 0.2037, 0, 0.849], ["Pd", "4i", 0.3945, 0, 0.4599]], "relaxed_in": "r²SCAN", "starting_structure": "a calculated one from the Alexandria database"}, "ground_state": {"method": "r²SCAN", "program": "our DFT code", "energy_above_hull_meV_per_atom": 41, "magnetic_order": "antiferromagnetic"}, "notes_on_the_results": {"notes": ["Within 1.5 eV of the Fermi level the density of states, per eV and atom and averaged over about 0.1 eV, is highest (1.41) at the lower end of that range. Within 1.5 eV of the Fermi level it is lowest (0.37) at −0.25 eV."]}, "run_times": {"this_property": ["Our DFT code, r²SCAN single point with density of states (20 atoms, 189 k-points, 1,020-point k-mesh for the density of states, spin-polarised): 1.9 min on 16 vCPUs (AMD EPYC)."]}}